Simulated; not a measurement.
{"formula": "Hf2Ni2InSb", "space_group": "I-42d", "property": "Mössbauer parameters", "of": {"nucleus": "121Sb"}, "method": {"name": "r²SCAN", "program": "dft", "known_error": "In our tests its isomer shifts missed 16 measured ones by 0.5 mm/s on average, and its quadrupole couplings missed 83 measured ones of various elements, three of them Sb's, by 10% in the median."}, "notes": ["The parameters are for atoms at rest. Velocities are for the γ ray of 37.13 keV. The coupling is eQVzz, for the ground level's tabulated quadrupole moment Q of −543 mb (Stone, IAEA, INDC(NDS)-0833, 2021).", "The isomer shift is against InSb, from the density at the nucleus by a straight line that is fitted to the measured shifts of 16 sites. In our tests that line put InSb itself at +0.47 mm/s, and not at zero. How well it ranks similar crystals hasn't been tested.", "Spin–orbit coupling is left out, which can move the gradients at and beside Hf, In and Sb. In our tests it moved some heavy elements' by next to nothing, and Bi's in Bi₂Se₃ by over half.", "The remaining notes are on the crystal's structure and ground state.", "In an intermetallic compound, boride, carbide or silicide of a transition metal, the gap in r²SCAN can be too wide as well as too narrow."], "structure": {"cell": {"a": 6.07, "c": 12.166}, "sites": [["Hf", "8c", 0, 0, 0.2454], ["Ni", "8d", 0.2603, 0.25, 0.125], ["In", "4a", 0, 0, 0], ["Sb", "4b", 0, 0, 0.5]], "relaxed_in": "r²SCAN", "starting_structure": "a calculated one from the Open Quantum Materials Database"}, "values": {"sites": {"Sb": {"isomer_shift_mm_per_s": 2.87, "quadrupole_coupling_mm_per_s": -1.08, "Vzz_1e21_V_per_m2": 2.46, "asymmetry": 0, "Vzz_axis": "along c"}}}, "ground_state": {"method": "r²SCAN", "program": "dft", "energy_above_hull_meV_per_atom": 0, "magnetic_order": "none"}, "notes_on_the_results": {"notes": ["By Löwdin's projections, Sb's valence shell holds 1.48 s and 3.74 p electrons, of which the p orbital along the axis of Vzz holds 1.24 electrons, and the two across it 1.25 each on average. These counts move charge from anions to cations, so they compare only between sites with like neighbours, and to about 0.03 electron. In our tests an imbalance of under 0.2 electron followed the gradient poorly. In a few test crystals an s electron was worth about −19 mm/s of shift, and a p electron +1."]}, "run_times": {"this_property": ["r²SCAN single point with electric field gradients (12 atoms, 200 k-points): 30 s on 4 vCPUs (AMD EPYC).", "r²SCAN single point (12 atoms, 200 k-points): 43 s on 4 vCPUs (AMD EPYC).", "Together these used 4.9 vCPU-minutes."]}}